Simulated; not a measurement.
{"formula": "LaPd2SnSb", "space_group": "P4/nmm", "property": "optical response and colour of a metal", "method": {"name": "r²SCAN", "program": "dft", "known_error": "In our tests on 21 metals, its reflectance near 633 nm missed the measured one by 4 percentage points in the median, but by 19 to 28 in copper, TiN and AuAl₂, and in an earlier test by 38 in VN."}, "notes": ["The spectrum is that of independent particles, without local fields or spin–orbit coupling. The free electrons' damping isn't calculated, but taken as 0.1 eV. The transitions between bands are smeared by 0.1 eV, and their lifetimes, which would smooth peaks and dips, are left out.", "A reflectance is a flat surface's at normal incidence, and the colour is that of its mirror reflection in daylight. They and ε are means over polarisations. The film is free-standing and has that mean ε, and the sunlight is AM1.5G. The sphere is far smaller than the wavelength, and a value for a range is a mean over photon energy.", "r²SCAN misplaces the f levels of La, so the transitions from or to them are unreliable.", "The lowest plasmon is taken as the first energy at which ε₁ rises through zero with an ε₂ under 2, or under 5 if that zero is sharp. The strongest peak of energy loss can lie far higher. Over 8 eV ε₁ often grazes zero, so the plasmon can be many eV wide, and another zero could have counted. Its energy hasn't been tested against measurement."], "structure": {"origin_choice": 2, "cell": {"a": 4.555, "c": 10.927}, "sites": [["La", "2c", 0.25, 0.25, 0.2386], ["Pd", "2a", 0.75, 0.25, 0], ["Pd", "2c", 0.25, 0.25, 0.6311], ["Sn", "2b", 0.75, 0.25, 0.5], ["Sb", "2c", 0.25, 0.25, 0.8695]], "relaxed_in": "r²SCAN", "starting_structure": "a calculated one from the Open Quantum Materials Database"}, "values": {"unscreened_plasma_energy_of_free_electrons_eV": 4.49, "least_unscreened_plasma_energy_over_polarisations_eV": 3.85, "polarisation_of_plasmon_and_onset": "across c", "lowest_plasmon_eV": 12.7, "interband_onset_eV": null, "reflectance_percent": {"450 nm": 40, "550 nm": 46, "633 nm": 49, "650 nm": 48}, "permittivity_at_633_nm": {"ε1": -0.25, "ε2": 15}, "interband_ε2": {"0.5 eV": 50, "0.75 eV": 31, "1 eV": 21, "1.25 eV": 14, "1.5 eV": 13, "2 eV": 15, "3 eV": 10, "5 eV": 7.5}, "plasmonic_quality_−ε1/ε2_at_633_nm": 0.02, "colour_CIELAB": {"L*": 74, "a*": 1, "b*": 7, "C*": 7}, "sunlight_absorbed_by_an_opaque_piece_percent": 45, "daylight_through_a_10_nm_film_percent": 35, "width_of_hyperbolic_range_eV": 0.0, "absorption_of_a_small_sphere_in_water_um2_per_um3": {"400 to 700 nm": 20, "700 to 1350 nm": 8.6}, "mean_interband_ε2_from_800_to_2500_nm": 24}, "ground_state": {"method": "r²SCAN", "program": "dft", "energy_above_hull_meV_per_atom": 5, "magnetic_order": "none"}, "notes_on_the_results": {"notes": ["The free electrons' plasma energy is 4.49 eV (4.8 across c and 3.8 along c). The plasmon is given for light polarised across c, where the crystal conducts best. That polarisation's ε₁ first rises through zero at 1.59 eV, but with an ε₂ of 16 that is too damped to count as a plasmon. The lowest zero that is sharp, or has little loss, is the plasmon at 12.70 eV.", "For light polarised across c, the ε₂ of the transitions between bands is already over 1 at 0.3 eV, the lowest energy that is looked at, so no onset is given. A clear window, in which it stays under 1 just above the plasmon, is looked for only where the plasmon lies under 5 eV.", "At 633 nm, by axis, ε is −0.69 + 17i across c and 0.61 + 11i along c. Depending on the polarisation, it reflects 52% across c and 43% along c, a contrast of 9 points.", "The absorption of a small sphere of it in water has no strong, clear peak between 0.5 and 5 eV, but rises to 54 μm² per μm³ by 5 eV. The sphere's plasmon needs ε₁ near −3.5 and a small ε₂.", "From 4.79 eV to 6.06 eV, ε₁ is negative for one polarisation and positive for another, and that is the widest of several such stretches. But to count as hyperbolic it has to be larger in size than ε₂ in both, and no such range is 0.05 eV wide. Within that stretch it comes nearest at 5.15 eV, where ε is 1.6 + 7.2i across c and −1.9 + 8.2i along c."]}, "run_times": {"this_property": ["r²SCAN single point with independent-particle optics (10 atoms, 256 k-points, 128-point k-mesh for the optics, 186 bands, k·p interpolation between the k-points): 99 s on 4 vCPUs (AMD EPYC)."]}}